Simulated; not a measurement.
{"formula": "CuInTeS", "space_group": "Cc", "property": "electronic permittivity and Born charges", "method": {"name": "HSE06 perturbation theory, with the ions held, on the structure from r²SCAN+rVV10", "program": "dft", "known_error": "In our tests of HSE06 on 19 crystals without moments, the electronic permittivity was typically 2% from the measured one, and at worst 35% too low."}, "notes": ["The structure's stability wasn't tested in HSE06.", "The values leave out spin–orbit coupling.", "The remaining notes are on the crystal's structure and ground state.", "r²SCAN+rVV10 puts Cu's and Ag's filled d levels too high, so such a compound's gap is typically 0.6 to 1.1 eV too narrow, and can close."], "caution": "Some of these results are doubtful; see the notes after them.", "structure": {"cell": {"a": 8.259, "b": 8.261, "c": 7.165, "beta": 125.06}, "sites": [["Cu", "4a", 0, 0.0969, 0], ["In", "4a", 0.0433, 0.3608, 0.5004], ["Te", "4a", 0.379, 0.1437, 0.2488], ["S", "4a", 0.4136, 0.3882, 0.7514]], "relaxed_in": "r²SCAN+rVV10", "starting_structure": "a calculated one from the Open Quantum Materials Database"}, "values": {"electronic_permittivity": null, "refractive_index": null, "principal_refractive_indices": null, "birefringence": null, "reflectance_below_the_gap": null, "electronic_polarisability_Å3_per_formula_unit": null, "electronic_permittivity_tensor": null, "born_charges_e": null}, "ground_state": {"method": "r²SCAN+rVV10", "program": "dft", "energy_above_hull_meV_per_atom": 23, "magnetic_order": "none"}, "notes_on_the_results": {"notes": ["The numbers that follow are only as calculated, and are too unsure to count as results. The response to a field didn't converge with the k-points of our usual mesh, and no finer one was run.", "Electronic permittivity ε∞, with the ions held: 7.92 along b, and from 7.77 to 7.96 in the plane of a and c, with a mean of 7.88. Well below the gap and above the vibrations, the mean gives a refractive index of 2.807, and the birefringence is 0.034.", "Born charges in e, as means over directions: Cu +0.88, In +2.91, Te −1.50 (principal values −1.98, −1.44 and −1.07), S −2.29 (principal values −3.13, −2.09 and −1.67).", "Where the gap without exact exchange is narrow or closed, as it is here, HSE06's electronic permittivity can be far off."]}, "run_times": {"this_property": ["HSE06 single point (8 atoms, 36 k-points): 16 s on 16 vCPUs (AMD EPYC).", "HSE06 DFPT permittivity and Born charges with their ground state (8 atoms, 36 k-points): 15 min on 16 vCPUs (AMD EPYC).", "Together these used 4.2 vCPU-hours."]}}